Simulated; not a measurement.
{"reaction": "Se(OEt)2 → SeH(OEt) + MeCHO", "what": "β-Hydride elimination from OEt in diethoxoselenium, in the gas", "ligands": {"OEt": "ethoxo"}, "about": "Each species is calculated as one uncharged molecule in vacuum, in its lowest form found, whatever its form in a real solid, liquid or vapour. Molecules are chosen to fill series, and some have never been made.", "series": ["β-Hydride elimination from OEt in M(OEt)2, in the gas", "β-Hydride elimination from X in SeX2, in the gas"], "method": {"program": "The DFT code, in Gaussian basis sets, with all electrons and scalar relativity (X2C).", "structures": "Shapes, conformers and spins were searched with the learned potential OrbMol-v2. The lowest few of each spin were then relaxed in PBE0-D3(BJ), which also gave the harmonic vibrations. That used x2c-TZVPPall on C and H, and the energies' basis on other atoms.", "energies": "Single points on those structures, each with a search for lower electronic states, in x2c-TZVPPall (quadruple zeta from K on) with added diffuse functions, and with no counterpoise correction. Open shells are unrestricted, and so is a singlet where that lowers it. Each species has the spin that is lowest in ωB97M-V, which is the main method. ωB97M(2) is a double hybrid.", "CCSD(T)": "On restricted Hartree–Fock orbitals, in x2c-TZVPPall, plus MP2's change on going to x2c-QZVPPall with added diffuse functions. Hf to Hg instead have cc-pwCVTZ-PP and cc-pwCVQZ-PP, with core potentials. The valence is correlated, with any shells just under it, and the rest is frozen. It isn't extrapolated to a complete basis.", "thermal_terms": "An ideal gas at 1 bar, of rigid rotors with PBE0-D3(BJ)'s unscaled harmonic vibrations. The entropy of modes under about 100 cm⁻¹ is damped by Grimme's formula. Only one conformer counts, so entropies and free energies of floppy molecules are rough. All the methods share these terms, and the spin–orbit shift.", "charges_and_bond_orders": "Intrinsic charges and spin populations come from the DFT code's own form of intrinsic atomic orbitals, and bond orders are Wiberg–Mayer indices in similar orbitals.", "spin_orbit_coupling": "Only degenerate radicals' first-order lowering is counted, from their PBE0 orbitals, or for a free atom from the DFT code's built-in PBE atom."}, "check_against_measurements": "This kind of step is unchecked, as the check had no such case. On 16 measured enthalpies of reductive elimination (of H2, CH4, SiH4 or a halogen, mostly from groups 13 and 14), ωB97M-V is off by a mean of 11 kJ/mol (3.7%), and passes the marks that were set beforehand.", "check_of_the_search": "Of 139 random reactions that were searched again, with 2.5 times the effort and other random starts, 0 of 263 species and 2 of 32 saddles came out over 4 kJ/mol lower. The largest fall in a barrier was 41 kJ/mol (13%). The reaction enthalpies moved by a mean of 0.1 kJ/mol (0.04%). That leaves out 1 whose repeat hadn't ended.", "products_less_reactants": {"enthalpy_at_298_K_kJ_per_mol": {"ωB97M-V": 17.1, "PBE0-D3(BJ)": 22.3, "r²SCAN-D4": 22.0, "ωB97M(2)": 21.4, "CCSD(T)": 15.7}, "agreement": "The 5 values agree on its sign. They span 7 kJ/mol, or 38% of ωB97M-V's.", "its_parts_kJ_per_mol": {"ωB97M-V electronic energy": 35.0, "spin–orbit shift": 0.0, "PBE0-D3(BJ) zero-point energy": -20.3, "heating to 298 K": 2.4}, "PBE0-D3(BJ)_entropy_at_298_K_J_per_mol_K": 183, "ωB97M-V_Gibbs_energy_at_1_bar_kJ_per_mol": {"298 K": -38, "500 K": -77, "700 K": -116}, "D3(BJ)_dispersion's_part_of_PBE0's_value_kJ_per_mol": 8.1}, "barrier": {"path": "One step, in the reactant's spin, in which a hydrogen moves from the ligand's β carbon to the centre, through a four-membered ring. No other mechanism was searched, and one may be faster.", "search": "It's the lowest found in 32 tries with the learned potential OrbMol-v2, refined in PBE0-D3(BJ). Only the potential's own saddle, which lies close by, was followed downhill to both sides.", "check_against_measurements": "This reaction counts as unchecked, as the check had too few cases like it. A check on 9 measured activation energies (of β-hydride elimination from alkyls of B, Al and Ga, and of the decay of SiH4, Si2H6 and GeH4) missed its marks, as only 5 gave a saddle in PBE0. With ωB97M-V added for such saddles, 9 of the same cases give one, and ωB97M-V is off by a mean of 10 kJ/mol (6.3%), and most on Si2H6, whose saddle lies under its products. Its changes between like molecules are 83% off, and too few are clear for a verdict.", "from_the_separate_reactants_to_the_saddle_without_tunnelling": {"enthalpy_at_298_K_kJ_per_mol": {"ωB97M-V": 197.0, "PBE0-D3(BJ)": 170.6, "r²SCAN-D4": 153.5, "ωB97M(2)": 191.7, "CCSD(T)": 185.4}, "agreement": "The 5 values agree on its sign. They span 43 kJ/mol, or 22% of ωB97M-V's.", "its_parts_kJ_per_mol": {"ωB97M-V electronic energy": 214.3, "spin–orbit shift": 0.0, "PBE0-D3(BJ) zero-point energy": -15.9, "heating to 298 K": -1.4}, "PBE0-D3(BJ)_entropy_at_298_K_J_per_mol_K": -7, "ωB97M-V_Gibbs_energy_at_1_bar_kJ_per_mol": {"298 K": 199, "500 K": 200, "700 K": 200}, "D3(BJ)_dispersion's_part_of_PBE0's_value_kJ_per_mol": 0.4}, "saddle_in_PBE0-D3(BJ)": {"imaginary_wavenumber_cm⁻¹": 419, "breaking": [{"bond": "C–H", "length_Å": 1.31, "order": 0.51}, {"bond": "Se–O", "length_Å": 2.186, "order": 0.47}], "forming": [{"bond": "Se–H", "length_Å": 1.78, "order": 0.39}], "moving_hydrogen's_intrinsic_charge_e": 0.09, "centre's_intrinsic_charge_e": 0.52, "atoms_Å": "Se 0.000 0.000 0.000; C -0.671 3.378 -0.239; C 0.397 2.362 -0.571; O 1.085 1.853 0.406; H -1.289 3.013 0.581; H -0.183 4.301 0.083; H -1.299 3.599 -1.103; H 0.961 2.549 -1.501; H -0.308 1.382 -1.079; C 1.114 -3.386 0.629; C 0.185 -2.743 -0.373; O -0.553 -1.687 0.230; H 1.865 -2.670 0.968; H 1.629 -4.236 0.176; H 0.557 -3.741 1.497; H -0.552 -3.464 -0.738; H 0.745 -2.359 -1.233"}}, "rates": {"method": "Transition-state theory for this one path, with no tunnelling or recrossing. It's capped where the step or its reverse would outrun the collisions of hard spheres 5 Å across. It's the forward rate alone, in the high-pressure limit, so a small molecule at a reactor's pressure can be far slower, and a surface far faster. The rates aren't checked against measurements, and an error of 10 kJ/mol changes one 8-fold at 300 °C. The methods share their entropies, whose error can be tenfold too, and isn't in the spread.", "200 °C": {"log10_of_the_rate_per_s": {"ωB97M-V": -9.0, "PBE0-D3(BJ)": -6.1, "r²SCAN-D4": -4.2, "ωB97M(2)": -8.5, "CCSD(T)": -7.8}, "spread_across_methods_in_powers_of_ten": 4.8, "in_ωB97M-V": {"set_by": "the saddle", "ΔH_kJ_per_mol": 197, "log10_of_the_prefactor_of_exp(−ΔH/RT)_per_s": 12.7}}, "300 °C": {"log10_of_the_rate_per_s": {"ωB97M-V": -5.1, "PBE0-D3(BJ)": -2.7, "r²SCAN-D4": -1.2, "ωB97M(2)": -4.7, "CCSD(T)": -4.1}, "spread_across_methods_in_powers_of_ten": 4.0, "in_ωB97M-V": {"set_by": "the saddle", "ΔH_kJ_per_mol": 197, "log10_of_the_prefactor_of_exp(−ΔH/RT)_per_s": 12.8}}, "400 °C": {"log10_of_the_rate_per_s": {"ωB97M-V": -2.4, "PBE0-D3(BJ)": -0.3, "r²SCAN-D4": 1.0, "ωB97M(2)": -2.0, "CCSD(T)": -1.5}, "spread_across_methods_in_powers_of_ten": 3.4, "in_ωB97M-V": {"set_by": "the saddle", "ΔH_kJ_per_mol": 196, "log10_of_the_prefactor_of_exp(−ΔH/RT)_per_s": 12.9}}}, "species": [{"species": "Se(OEt)2", "name": "diethoxoselenium", "formula": "C4H10O2Se", "spin": "singlet", "starts_relaxed": {"by the learned potential": 32, "by DFT, until clearly higher": 3}, "in_PBE0-D3(BJ)": {"bonds_to_the_centre": [{"ligand": "OEt", "count": 2, "distances_Å": {"Se–O": 1.777}, "bond_order": 0.88, "relaxed_force_constant_N_per_m": 355, "ligand's_intrinsic_charge_e": -0.33}], "angles_degrees": {"O–Se–O": [101]}, "centre's_charge_e": {"intrinsic": 0.66, "Bader": 0.97}, "dipole_moment_D": 0.85, "highest_filled_level_eV": -6.29, "orbital_gap_eV": 5.57, "zero_point_energy_kJ_per_mol": 370.1, "entropy_at_298_K_J_per_mol_K": 408, "strongest_harmonic_infrared_bands_[cm⁻¹,km/mol]": [[683, 93], [907, 76], [1069, 169], [3031, 58], [3138, 84]], "atoms_Å": "Se 0.000 0.000 0.000; C 0.543 3.774 -1.319; C 0.858 2.311 -1.146; O -0.186 1.730 -0.361; H -0.412 3.906 -1.829; H 0.490 4.276 -0.353; H 1.321 4.254 -1.916; H 1.818 2.169 -0.638; H 0.910 1.805 -2.114; C -2.061 -1.432 -3.161; C -1.868 -0.754 -1.828; O -0.465 -0.718 -1.558; H -1.549 -0.881 -3.951; H -3.124 -1.478 -3.405; H -1.667 -2.448 -3.139; H -2.381 -1.298 -1.028; H -2.261 0.267 -1.848"}}, {"species": "SeH(OEt)", "name": "ethoxohydridoselenium", "formula": "C2H6OSe", "spin": "singlet", "starts_relaxed": {"by the learned potential": 32, "by DFT, until clearly higher": 3}, "in_PBE0-D3(BJ)": {"bonds_to_the_centre": [{"ligand": "H", "count": 1, "distances_Å": {"Se–H": 1.477}, "bond_order": 0.96, "relaxed_force_constant_N_per_m": 323, "ligand's_intrinsic_charge_e": 0.06}, {"ligand": "OEt", "count": 1, "distances_Å": {"Se–O": 1.791}, "bond_order": 0.89, "relaxed_force_constant_N_per_m": 351, "ligand's_intrinsic_charge_e": -0.32}], "angles_degrees": {"H–Se–O": [97]}, "centre's_charge_e": {"intrinsic": 0.27, "Bader": 0.58}, "dipole_moment_D": 1.42, "highest_filled_level_eV": -6.72, "orbital_gap_eV": 5.59, "zero_point_energy_kJ_per_mol": 204.1, "entropy_at_298_K_J_per_mol_K": 329, "strongest_harmonic_infrared_bands_[cm⁻¹,km/mol]": [[1081, 74], [1138, 53], [2354, 33], [3056, 39], [3139, 39]], "atoms_Å": "Se 0.000 0.000 0.000; H 0.885 0.235 -1.159; C -3.303 -0.711 -2.206; C -1.932 -0.981 -1.638; O -1.550 0.163 -0.884; H -3.632 -1.564 -2.803; H -3.290 0.172 -2.845; H -4.026 -0.549 -1.406; H -1.205 -1.153 -2.441; H -1.936 -1.869 -0.997"}}, {"species": "MeCHO", "name": "acetaldehyde", "formula": "C2H4O", "smiles": "CC=O", "spin": "singlet"}], "run_times": ["search over shapes, conformers and spins, with the learned potential OrbMol-v2, 3 runs (7 to 17 atoms): 18 to 65 s each on 4 vCPUs (AMD EPYC, Intel Xeon).", "PBE0-D3(BJ) relaxations and vibrations, in the DFT code (17 atoms): 184 s on 8 vCPUs (AMD EPYC).", "single points in four functionals, with PBE0's charges and bond orders, in the DFT code, 2 runs (17 atoms): 87 to 195 s each on 8 vCPUs (AMD EPYC).", "PBE0-D3(BJ) relaxations and vibrations, in the DFT code, 2 runs (7 to 10 atoms): 23 to 155 s each on 4 vCPUs (AMD EPYC).", "single points in four functionals, with PBE0's charges and bond orders, in the DFT code, 2 runs (7 to 10 atoms): 18 to 77 s each on 4 vCPUs (AMD EPYC).", "CCSD(T) in a triple-zeta basis, and MP2 in a quadruple-zeta one, in the DFT code, 2 runs (17 atoms): 242 to 378 s each on 16 vCPUs (AMD EPYC).", "CCSD(T) in a triple-zeta basis, and MP2 in a quadruple-zeta one, in the DFT code (10 atoms): 42 s on 8 vCPUs (AMD EPYC).", "CCSD(T) in a triple-zeta basis, and MP2 in a quadruple-zeta one, in the DFT code (7 atoms): 10 s on 4 vCPUs (AMD EPYC).", "search for the saddle point, with the learned potential OrbMol-v2 (17 atoms): 525 s on 4 vCPUs (AMD EPYC).", "PBE0-D3(BJ) saddle search and vibrations, in the DFT code (17 atoms): 210 s on 8 vCPUs (AMD EPYC)."]}